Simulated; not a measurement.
{"formula": "TlInTe2", "space_group": "I4/mcm", "property": "the gap in a hybrid that is tuned to an exact condition in this crystal", "method": {"name": "an optimally tuned hybrid, starting from the crystal as relaxed in r²SCAN+rVV10", "program": "Our DFT code; Quantum ESPRESSO 7.5 and the patched development version 8.0dev_s227 for the tuning; Wannier90 4.0.3", "run_in": "an optimally tuned hybrid with spin–orbit coupling", "in_general": "It is a PBE-based variant of Wing et al.'s hybrid (arXiv:2012.03278). Exact exchange has a share 1/ε∞ at long range. At short range it is tuned until removing an electron from a valence Wannier function costs its level's depth. Elements beyond Ni bring spin–orbit coupling. On 16 simple solids' measured cells, ours missed measured gaps by 0.13 eV on average, 0.4 at worst, allowing for omitted zero-point motion. Quantum ESPRESSO gives the energies, Wannier90 the function, pydefect the images' term and our DFT code the bands. Our own scripts find the share and the function's level and spread, and take spin–orbit coupling and off-mesh edges from a simpler hybrid.", "caveats": ["With r²SCAN's permittivity in place of a hybrid's, this version's gaps lay 0.1 eV under the published method's on average in 16 solids, and 0.3 eV under at most."]}, "notes": ["The crystal as relaxed in r²SCAN+rVV10 was calculated, with no atom moved, in a hybrid based on PBE whose share of exact exchange changes smoothly with the distance between electrons, from one value to another, and is half-way at 1.3 Å. That distance, set by a range parameter of 0.2 per bohr, is held fixed. Quantum ESPRESSO and Wannier90 tuned the share, and our DFT code gave the bands.", "The share at short range was tuned on a Wannier function of the topmost isolated valence bands (5 per formula unit), the one whose mean level was highest in a first trial. Its centre is at Te, and its spread is 5.64 Å².", "None of the solids behind this hybrid's stated error has an element beyond Ba, so its error here may be larger."], "structure": {"cell": {"a": 8.525, "c": 7.22}, "sites": [["Tl", "4a", 0, 0, 0.25], ["In", "4b", 0, 0.5, 0.25], ["Te", "8h", 0.1803, 0.6803, 0]], "relaxed_in": "r²SCAN+rVV10", "starting_structure": "a measured one from the Crystallography Open Database"}, "values": {"band_gap_by_the_optimally_tuned_hybrid_in_eV": 0.87, "excess_of_the_least_direct_gap_over_the_band_gap_by_the_optimally_tuned_hybrid_in_eV": 0.04, "tuned_share_of_exact_exchange_at_short_range_in_%": 25.4, "spread_of_the_Wannier_function_that_it's_tuned_on_in_Å²": 5.64}, "notes_on_the_results": {"notes": ["At long range the share is 8.9%, the inverse of the electronic permittivity, which by perturbation theory in r²SCAN is 11.2, the mean of the principal values 10.8, 10.8 and 12.1.", "In exact theory, taking an electron out of the highest filled level costs just that level's depth. A solid's bands are too spread out to show whether a hybrid obeys this, so it is asked of the function. In a cell of 32 atoms, with 0.18 eV added for the hole's periodic images, taking the electron out cost 0.02 eV more than the depth at a share of 24%, and 0.03 eV less than the depth at a share of 28%. A straight line through those gives the tuned share, 25.4%. An error of a tenth in the images' term would move that by 1.4 points.", "Band gap in the tuned hybrid, with spin–orbit coupling: 0.87 eV, indirect, from the zone-boundary point k = (1, 0, 0) to a point near k = (0.5, 0.5, 0.26). The least direct gap is 0.92 eV, at the zone-boundary point k = (1, 0, 0). Without the coupling the band gap is 0.97 eV. The change that the coupling makes was found on a coarser k-mesh. Here k is in the reciprocal axes of the conventional cell."]}, "run_times": {"this_calculation": ["Our DFT code, r²SCAN DFPT permittivity and Born charges with their ground state (8 atoms, 5×5×5 k-mesh, 6×6×6 k-mesh for the field's response in a reduced basis): 2.6 min on 16 vCPUs (Intel Xeon).", "pydefect, image-charge correction: 2 s on 4 vCPUs (AMD EPYC).", "Our DFT code, PBE-based global hybrid single point, 2 runs (8 atoms): 29 s (4×4×4 k-mesh) and 96 s (45 k-points) on 16 vCPUs (AMD EPYC).", "Our DFT code, PBE-based global hybrid single point with band energies, 2 runs (8 atoms): 56 s (4×4×4 k-mesh, bands at 4 k-points) and 3.5 min (45 k-points, bands at 5 k-points) on 16 vCPUs.", "Our DFT code, range-separated hybrid single point, 2 runs (8 atoms): 24 s (4×4×4 k-mesh) and 3.2 min (45 k-points) on 16 vCPUs (AMD EPYC).", "Our DFT code, r²SCAN+SOC single point with band energies (8 atoms, 45 k-points, with a search for the band edges over many further k-points): 97 s on 16 vCPUs (AMD EPYC).", "Our DFT code, PBE-based global hybrid+SOC single point with band energies (8 atoms, 45 k-points, bands at 3 k-points): 14 min on 32 vCPUs (Intel Xeon)."]}}